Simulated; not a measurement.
{"formula": "Ca2Zn7Al", "space_group": "P-4m2", "property": "electric field gradients and quadrupole couplings", "method": {"name": "r²SCAN", "program": "dft", "known_error": "In our tests on 74 crystals, 83 quadrupole couplings of various elements lay typically 10% from the measured ones, and within 25% four times in five, though small ones can be far off."}, "notes": ["The gradients are for atoms at rest. Vzz is the tensor's principal value of largest size. A coupling is the size of eQVzz/h, for the isotope's tabulated quadrupole moment Q (Stone, IAEA, INDC(NDS)-0833, 2021). A site's number counts its element's sites in the structure's order.", "At Ca, Zn1, Zn3, Zn4 and Zn5, a coarser mesh of k-points may change the gradient by up to a quarter, or by 0.04 × 10²¹ V/m² where it is small."], "caution": "Some of these results are doubtful; see the notes after them.", "values": {"sites": {"Ca": {"Vzz_1e21_V_per_m2": 1.01, "asymmetry": 0.01, "isotope": "43Ca", "quadrupole_coupling_size_MHz": 0.993, "highest_NQR_line_MHz": 0.213}, "Zn1": {"Vzz_1e21_V_per_m2": -0.84, "asymmetry": 0.0, "isotope": "67Zn", "quadrupole_coupling_size_MHz": 2.49, "highest_NQR_line_MHz": 0.747}, "Zn2": {"Vzz_1e21_V_per_m2": null}, "Zn3": {"Vzz_1e21_V_per_m2": -0.54, "asymmetry": 0.0, "isotope": "67Zn", "quadrupole_coupling_size_MHz": 1.59, "highest_NQR_line_MHz": 0.476}, "Zn4": {"Vzz_1e21_V_per_m2": 1.08, "asymmetry": 0.2, "isotope": "67Zn", "quadrupole_coupling_size_MHz": 3.18, "highest_NQR_line_MHz": 0.946}, "Zn5": {"Vzz_1e21_V_per_m2": -0.76, "asymmetry": 0.22, "isotope": "67Zn", "quadrupole_coupling_size_MHz": 2.24, "highest_NQR_line_MHz": 0.666}, "Al": {"Vzz_1e21_V_per_m2": -0.98, "asymmetry": 0.0, "Vzz_axis": "along c", "isotope": "27Al", "quadrupole_coupling_size_MHz": 3.48, "highest_NQR_line_MHz": 1.04}}}, "structure": {"cell": {"a": 4.166, "c": 10.736}, "sites": [["Ca", "2g", 0, 0.5, 0.2474], ["Zn", "1a", 0, 0, 0], ["Zn", "1b", 0.5, 0.5, 0], ["Zn", "1c", 0.5, 0.5, 0.5], ["Zn", "2g", 0, 0.5, 0.6382], ["Zn", "2g", 0, 0.5, 0.8677], ["Al", "1d", 0, 0, 0.5]], "relaxed_in": "r²SCAN", "starting_structure": "a calculated one from the Alexandria database"}, "ground_state": {"method": "r²SCAN", "program": "dft", "energy_above_hull_meV_per_atom": 19, "magnetic_order": "none"}, "notes_on_the_results": {"notes": ["In 10²¹ V/m², Vzz comes out as −0.68 (asymmetry 0.00) at Zn2. That isn't given as a value, since it changes much with the k-points.", "By Löwdin's projections, Al's p orbital along the axis of Vzz holds 1.11 electrons, and the two across it 1.08 each on average. These counts move charge from anions to cations, so they compare only between sites with like neighbours, and to about 0.03 electron. In our tests an imbalance of under 0.2 electron followed the gradient poorly."]}, "run_times": {"this_property": ["r²SCAN single point with electric field gradients (10 atoms, 2,250 k-points): 25 s on 16 vCPUs (AMD EPYC).", "r²SCAN single point with electric field gradients (10 atoms, 968 k-points): 43 s on 4 vCPUs (AMD EPYC).", "r²SCAN single point (10 atoms, 486 k-points): 42 s on 4 vCPUs (AMD EPYC).", "Together these used 12 vCPU-minutes."]}}